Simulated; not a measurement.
{"formula": "Mn2ZnC", "space_group": "R3m", "property": "altermagnetism and spin splitting", "method": {"name": "r²SCAN", "program": "dft", "known_error": "Its classing of a given order agreed with a second analysis for all 137 antiferromagnets in our tests, so it is as sure as the calculated order and structure."}, "notes": ["The remaining notes are on the crystal's structure and ground state.", "r²SCAN can give a metal moments that are too large, or that the real one lacks, and can choose the wrong order."], "caution": "The crystal's structure or ground state is in some doubt; see the notes after the results.", "structure": {"cell": {"a": 2.862, "c": 19.278}, "sites": [["Mn", "3a", 0, 0, 0], ["Mn", "3a", 0, 0, 0.2215], ["Zn", "3a", 0, 0, 0.444], ["C", "3a", 0, 0, 0.6108]], "relaxed_in": "r²SCAN", "starting_structure": "a calculated one from the Alexandria database"}, "values": {"is_altermagnet": false, "largest_spin_moment_within_a_sphere_μB": 2.55}, "ground_state": {"method": "r²SCAN", "program": "dft", "energy_above_hull_meV_per_atom": 43, "magnetic_order": "antiferromagnetic", "kind_of_order_is_decided_in_this_method": false}, "notes_on_the_results": {"notes": ["In the calculated order, spins are parallel out to 3.95 Å, and opposed in all of the Mn1–Mn2 pairs at 4.27 Å and in none at 4.88 Å. An element's sites are numbered as they come in the structure. The real crystal's pattern can be another.", "It isn't an altermagnet, since a translation takes one spin's atoms to the other's, which makes the two spins' bands the same at every k-point. None of the orders that were searched is one.", "The remaining notes are on the crystal's structure and ground state.", "Another structure of this formula, one from OQMD in space group P6_3/mmc, lies 23 meV per atom below the crystal.", "The magnetic order is undecided, since the lowest states are too close to rank with confidence."]}}